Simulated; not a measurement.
{"formula": "Sr3MgGa3", "space_group": "Cmcm", "property": "relaxed structure and formation energy", "method": {"name": "r²SCAN", "program": "dft", "known_error": "On alloys and other crystals with few anions or none in our tests, it missed measured formation enthalpies by 0.05 eV per atom and volumes by 1.5% on average. Its competing phases and elements may have used any of our builds. Put on one zero, their energies agreed within 0.13 meV per atom in nine of ten, but about one magnetic run in fifty ended in another state."}, "notes": ["The hull is built from a list of measured and predicted phases of these elements, in the same method. Most of those were relaxed by a learned potential and then loosely by DFT, which in a few left the potential's cell as it was.", "The states at the Fermi level are averaged over about 0.1 eV.", "A label such as Sr1 counts that element's sites, in the structure's order.", "The formation energy is relative to fcc Sr (ferromagnetic in r²SCAN, unlike the real metal; the moments lower that metal by about 8 meV per Sr atom), hcp Mg and α-Ga.", "Our list of phases has no other structure of this formula, so none was compared."], "caution": "Some of these results are doubtful; see the notes after them.", "values": {"formation_energy_eV_per_atom": -0.377, "energy_above_hull_meV_per_atom": 73, "cohesive_energy_eV_per_atom": 2.61, "band_gap_eV": 0.0, "states_at_fermi_level_per_eV_per_atom": 0.64, "unenhanced_sommerfeld_coefficient_mJ_per_K2_per_mol_of_atoms": 1.52, "density_g_per_cm3": 3.98, "volume_Å3_per_atom": 29.61, "magnetic_order": "ferrimagnetic", "kind_of_order_is_decided_in_this_method": false, "net_moment_μB_per_formula_unit": 0.07, "dimensions_of_bonding": 3, "is_polar": false, "nearest_neighbours_Å": {"Ga–Ga": 2.7, "Mg–Ga": 2.9, "Sr–Ga": 3.32}, "neighbours": {"Sr1": "7 Ga (2 at 3.32, 4 at 3.44 and 1 at 3.53 Å), 2 Mg at 3.75 Å and 6 Sr (2 at 3.98 and 4 at 4.07 Å)", "Sr2": "6 Ga at 3.36 to 3.46 Å, 3 Mg (1 at 3.66 and 2 at 3.82 Å) and 5 Sr (1 at 3.98, 2 at 4.02 and 2 at 4.07 Å)", "Mg": "4 Ga at 2.90 Å and 8 Sr (2 at 3.66, 2 at 3.75 and 4 at 3.82 Å) [icosahedron]", "Ga1": "2 Ga at 2.70 Å (118° apart) and 7 Sr (2 at 3.32, 4 at 3.36 and 1 at 3.53 Å)", "Ga2": "1 Ga at 2.70 Å, 2 Mg at 2.90 Å and 6 Sr (2 at 3.37, 3 at 3.44 and 1 at 3.46 Å) [1 more Ga at 3.37 Å]"}, "lowest_mixture_of_other_formulas": [{"formula": "Sr8Ga7", "space_group": "P2_13", "share_of_atoms": 0.476, "formation_energy_eV_per_atom": -0.481, "structure_is_from": "the Materials Project"}, {"formula": "SrMgGa", "space_group": "P4/nmm", "share_of_atoms": 0.429, "formation_energy_eV_per_atom": -0.382, "structure_is_from": "Alexandria"}, {"formula": "SrGa2", "space_group": "P6/mmm", "share_of_atoms": 0.095, "formation_energy_eV_per_atom": -0.602, "structure_is_from": "the Materials Project"}], "energy_above_that_mixture_meV_per_atom": 73}, "structure": {"cell": {"a": 4.72, "b": 11.716, "c": 14.991}, "sites": [["Sr", "4c", 0, 0.0038, 0.25], ["Sr", "8f", 0, 0.2816, 0.6057], ["Mg", "4a", 0, 0, 0], ["Ga", "4c", 0, 0.3048, 0.25], ["Ga", "8f", 0, 0.4235, 0.0954]], "relaxed_in": "r²SCAN", "before_relaxation": {"source": "a calculated one from the Alexandria database", "space_group": "Cmcm", "cell": {"a": 4.734, "b": 11.788, "c": 15.081}, "sites": [["Sr", "4c", 0, 0.0009, 0.25], ["Sr", "8f", 0, 0.2834, 0.6059], ["Mg", "4a", 0, 0, 0], ["Ga", "4c", 0, 0.2985, 0.25], ["Ga", "8f", 0, 0.4224, 0.0949]]}}, "notes_on_the_results": {"notes": ["DFT reaches this structure both by itself and after a learned potential has taken the relaxation's first steps. No distortion of lower symmetry was looked for, except any that an order of spins or orbitals brings, so the crystal may be unstable against one.", "Another order lies about as low in the rougher runs, and the net moment is small, so the kind of order isn't decided.", "DFT often gives a metal weak moments that the real one lacks, so this one's may not be real."]}, "run_times": {"relaxation_and_ground_state": ["The learned potential PET-MAD, first guess at the structure, which DFT may not use (14 atoms): 18 s on 4 vCPUs (AMD EPYC).", "r²SCAN single point, 3 runs (14 atoms): from 20 s (96 k-points, light settings) to 63 s (24 k-points, spin-polarised) on 4 vCPUs (AMD EPYC), summing to 2.1 min.", "r²SCAN single point, 9 runs: from 14 s to 58 s (both of those: 14 atoms, 96 k-points, spin-polarised, light settings) on 16 vCPUs (AMD EPYC), summing to 4.5 min.", "r²SCAN relaxation, 2 runs (14 atoms): 11 s (40 k-points, 4 steps) and 57 s (96 k-points, spin-polarised, 7 steps) on 16 vCPUs (AMD EPYC).", "r²SCAN single point with band energies (14 atoms, 288 k-points, bands at 112 k-points, spin-polarised): 67 s on 16 vCPUs (AMD EPYC).", "Together these used 2.0 vCPU-hours."]}}